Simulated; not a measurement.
{"property": "adsorption energy beyond DFT", "adsorbate": "HCl", "adsorbate_name": "hydrogen chloride", "adsorbate_formula": "HCl", "surface": "θ-TaN(0001), with a full layer of NH in the places of the next N", "series": ["Adsorption of the hydrides of Si, P, S and Cl on θ-TaN(0001), with a full layer of NH in the places of the next N, changing the element", "Adsorption of the hydrogen halides on θ-TaN(0001), with a full layer of NH in the places of the next N, changing the halogen", "Adsorption of chlorinating gases on θ-TaN(0001), with a full layer of NH in the places of the next N, changing the gas", "Adsorption of HCl on NHx-ended nitrides, changing the nitride"], "definition": "The energy of the slab with one adsorbate, less those of the relaxed clean slab and the free adsorbate, so that a negative one means binding. It has no zero-point, thermal or spin–orbit term.", "slab": "The slab was cut from the bulk crystal, with 7 atomic layers, and Ta outermost on both sides. The lowest 3 are held at the bulk's places. Its cell has 48 Ta, 48 N and 12 H, and one adsorbate on one side, which is 1.12 per nm².", "structures": "A value beyond DFT is from single points in our DFT code on r²SCAN+rVV10's lattice and structures, and not at its own minimum. The structure with the adsorbate is the lowest found in which it stays whole, from poses that learned potentials proposed. No atom of it is within bonding distance of the surface. It donates 1 hydrogen bond.", "methods": {"RPA": "Exact exchange and the RPA's correlation on PBEsol's orbitals, with PAW, cutoffs of 570 eV for the orbitals and 200 eV for the response, and our DFT code's own corrections for that cutoff and for the mesh. It takes the whole slab, without spin, in a cell 26 Å high, with a shifted 2×2 mesh, and the free adsorbate in a box. The slab has Fermi–Dirac smearing of 0.1 eV.", "the functionals": "Plane-wave PAW DFT in our DFT code, with a dipole correction and Gaussian smearing of 0.2 eV, extrapolated to none. r²SCAN+rVV10 relaxed the slabs at a cutoff of 570 eV with a shifted 2×2 mesh, and their energies are single points with a shifted 3×3 mesh. rev-vdW-DF2 and vdW-DF2 each relaxed the lowest structure and its references again, with no search of its own (so a looser form may be lower in it) and with the slab scaled to its own lattice, at 510 eV (570 for vdW-DF2). VASP 6.6.1 repeated the main single points at 600 eV, from two starts of the spins and with a free moment. Its slabs had real-space projectors, and each of their starts began with a rough run in RPBE. The free adsorbate is in a box, at Γ with 0.01 eV of smearing. Our DFT code's cutoffs are the middle of a smooth edge, and its single points have its search for lower electronic states. The slab's runs have no spin."}, "known_errors": {"beyond DFT": "This sort of face and adsorbate is unchecked against measurements. In tests of convergence alone, a finer mesh or a higher response cutoff moved the RPA by 0.01 eV (1%) on average.", "the functionals": "This sort of face wasn't checked against measurements. On others r²SCAN+rVV10 mostly bound small adsorbates too strongly, with mean errors of 23% for atoms, radicals and CO on bare metals, 31% for other molecules there and 41% on bare conducting compounds. Against the RPA on its own structures, on Cu, Ru, Mo and TiN, r²SCAN+rVV10 bound molecules more strongly by 0.42 eV on average (44%, in 38 cases), and atoms and radicals by 0.45 eV (12%, in 17). rev-vdW-DF2 did so by 21% and 13%. In 70 random cases, two searches that were at least as thorough as this one differed by over 0.05 eV in five (by up to 1.2 eV, or about 50%), and in a sixth only one of them found a minimum with the molecule whole. So a lower structure is missed in a few per cent or more. In 25 cases, 1.3 to 2 times the area moved the energy by 0.02 eV on average (1%), and 0.19 at most. On ten metallic faces two more held layers moved CO's and O's energies by 0.06 eV on average (2%), and by 0.13 at most."}, "notes": ["θ-TaN has the structure of WC, and isn't the usual hexagonal phase, ε. Barrier films are mostly cubic or amorphous. The full, ordered layer is an idealised ending.", "In r²SCAN+rVV10 the search also met a lower product of a reaction, so the whole adsorbate is at best metastable."], "doubts": ["Some of these results are doubtful; see the notes after them."], "adsorption_energy_eV": {"RPA": -0.26, "r²SCAN+rVV10": -0.4, "rev-vdW-DF2": -0.34, "vdW-DF2": -0.27}, "agreement": "All the methods agree on the sign.", "structure": {"about": "In Å, from the slab's nearest atom, with z along the outward normal.", "cell_ang": [[10.15, 0.0, 0.0], [-5.075, 8.79, 0.0], [0.0, 0.0, 28.0]], "adsorbate": ["Cl 1.88 0.00 1.89", "H 1.88 0.01 0.57"], "nearest_atoms_of_the_slab": ["H 0.00 0.00 0.00", "H 2.82 1.63 0.00", "H 2.82 -1.63 0.00", "N 2.74 1.48 -1.00", "N 0.16 0.00 -1.00", "N 2.74 -1.49 -1.00", "Ta 1.88 -0.01 -2.21", "H 0.19 2.93 0.00", "H 0.19 -2.93 0.00", "H 5.27 0.00 0.00", "N 0.18 2.93 -1.01", "N 5.27 0.00 -1.01", "N 0.18 -2.94 -1.01"]}, "notes_on_the_results": {"doubts": ["In VASP, the slab with the adsorbate may be in another magnetic state, with a net 3.1 μB against our DFT code's 0.0.", "In VASP, the clean slab may be in another magnetic state, with a net 3.5 μB against our DFT code's 0.0."]}, "run_times": ["the RPA on PBEsol's orbitals, in our DFT code, 3 runs (2 to 110 atoms): 21 to 188 s each on one H200."]}